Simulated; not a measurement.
{"formula": "HgZnSeS", "space_group": "R3m", "property": "Seebeck coefficient against doping and temperature", "of": {"carriers": "holes"}, "method": {"name": "Boltzmann equation at a constant relaxation time, on r²SCAN's bands with spin–orbit coupling and without rVV10", "program": "The DFT code and BoltzTraP2 26.3.1", "known_error": "In our tests on 18 doped crystals with gaps under 1 eV in r²SCAN, it missed 76 measured coefficients by 24 μV/K in the median, and nine in ten by under 100."}, "notes": ["BoltzTraP2 interpolated the bands from 226 k-points that symmetry leaves distinct, and misses further points near the edges by about 1 meV.", "Each mass is that of one parabolic band with as many holes and the same conductivity or Seebeck coefficient. Those are of the holes alone, and count the undoped crystal's own among them.", "The values without an axis are for grains of all orientations side by side.", "While one sign of carrier conducts, the coefficient depends on how the relaxation time changes with energy, and not on its length. The second set of values has scattering in proportion to the density of states, which in doped crystals missed measurements by more, nearly always falling short, and sometimes had the wrong sign.", "Doping only moves the Fermi level in the static crystal's bands, which is crude at 10²¹ per cm³. Phonon drag and polarons are left out, and whether the crystal can be so doped or so heated isn't calculated.", "The remaining notes are on the crystal's structure and ground state.", "Without spin–orbit coupling, a narrow gap in r²SCAN+rVV10 of a compound of Sb, Te, Hg or Tl can be too wide as well as too narrow."], "caution": "Some of these results are doubtful; see the notes after them.", "structure": {"cell": {"a": 4.069, "c": 20.016}, "sites": [["Hg", "3a", 0, 0, 0], ["Zn", "3a", 0, 0, 0.4971], ["Se", "3a", 0, 0, 0.8687], ["S", "3a", 0, 0, 0.3819]], "relaxed_in": "r²SCAN+rVV10", "starting_structure": "a calculated one from the Alexandria database"}, "values": {"net_doping_per_cm3": [1e+18, 1e+19, 1e+20, 1e+21], "seebeck_coefficient_microvolt_per_K": {"300 K": [522, 328, 157, 59], "600 K": [623, 440, 251, 105], "900 K": [33, 482, 311, 142]}, "seebeck_coefficient_with_scattering_by_density_of_states_microvolt_per_K": {"300 K": [422, 236, 97, 32], "600 K": [61, 346, 174, 59], "900 K": [-368, -148, 219, 89]}, "seebeck_coefficient_by_axis_microvolt_per_K": {"a": {"300 K": [519, 325, 154, 56], "600 K": [619, 434, 245, 102], "900 K": [73, 479, 305, 139]}, "c": {"300 K": [537, 342, 169, 69], "600 K": [637, 462, 273, 115], "900 K": [-62, 492, 330, 151]}}, "conductivity_over_relaxation_time_1e18_per_ohm_m_s": {"300 K": [0.04, 0.39, 3.8, 33], "600 K": [0.037, 0.36, 3.6, 33], "900 K": [0.099, 0.35, 3.4, 32]}, "conductivity_over_relaxation_time_by_axis_1e18_per_ohm_m_s": {"a": {"300 K": [0.049, 0.48, 4.6, 36], "600 K": [0.044, 0.43, 4.2, 36], "900 K": [0.1, 0.4, 3.9, 35]}, "c": {"300 K": [0.022, 0.22, 2.2, 26], "600 K": [0.023, 0.23, 2.3, 26], "900 K": [0.088, 0.25, 2.4, 25]}}, "undoped_seebeck_coefficient_microvolt_per_K": {"600 K": -382, "900 K": -241}, "undoped_seebeck_coefficient_with_scattering_by_density_of_states_microvolt_per_K": {"600 K": -483, "900 K": -308}, "undoped_seebeck_coefficient_by_axis_microvolt_per_K": {"a": {"600 K": -354, "900 K": -221}, "c": {"600 K": -441, "900 K": -283}}, "undoped_conductivity_over_relaxation_time_1e18_per_ohm_m_s": {"600 K": 0.011, "900 K": 0.15}, "undoped_conductivity_over_relaxation_time_by_axis_1e18_per_ohm_m_s": {"a": {"600 K": 0.011, "900 K": 0.15}, "c": {"600 K": 0.011, "900 K": 0.14}}, "undoped_carriers_of_each_sign_per_cm3": {"600 K": 3.5e+16, "900 K": 5.3e+17}, "fermi_level_below_the_valence_band_top_eV": {"300 K": [-0.08, -0.02, 0.06, 0.23], "600 K": [-0.23, -0.11, 0.02, 0.22], "900 K": [-0.4, -0.24, -0.05, 0.2]}, "conductivity_mass_in_electron_masses": {"300 K": [0.71, 0.71, 0.74, 0.86], "600 K": [0.77, 0.77, 0.79, 0.87], "900 K": [0.82, 0.82, 0.83, 0.89]}, "seebeck_mass_in_electron_masses": {"300 K": [1.2, 1.3, 1.4, 2.0], "600 K": [1.5, 1.5, 1.6, 1.9], "900 K": [1.7, 1.7, 1.7, 1.9]}, "highest_power_factor_over_relaxation_time_1e10_W_per_m_K2_s": {"300 K": 11, "600 K": 36, "900 K": 64}, "doping_at_that_power_factor_per_cm3": {"300 K": 1e+21, "600 K": 1e+21, "900 K": 1e+21}, "seebeck_coefficient_at_that_power_factor_microvolt_per_K": {"300 K": 59, "600 K": 107, "900 K": 142}, "with_a_coefficient_of_at_least_100_microvolt_per_K": {"highest_power_factor_over_relaxation_time_1e10_W_per_m_K2_s": {"300 K": 9.9}, "doping_at_that_power_factor_per_cm3": {"300 K": 2e+20}, "seebeck_coefficient_at_that_power_factor_microvolt_per_K": {"300 K": 109}}, "gap_of_these_bands_eV": 0.61}, "ground_state": {"method": "r²SCAN+rVV10", "program": "dft", "energy_above_hull_meV_per_atom": 84, "magnetic_order": "none"}, "notes_on_the_results": {"notes": ["The undoped crystal's own electrons and holes change the coefficient by 10 μV/K or more up to 10¹⁸ per cm³ at 600 K and up to 10¹⁹ at 900 K, and the second set's often at heavier doping and lower temperature too. Those values hang on the gap, and on giving electrons and holes the same relaxation time. r²SCAN usually makes a gap too narrow. HSE06 gives these bands a gap of 1.18 eV.", "The bands have a gap of 0.61 eV, against a gap of 0.65 eV without spin–orbit coupling.", "Within 0.3 eV of their top, the valence bands have maxima at Γ (one valley), at Γ (one valley, 0.04 eV lower) and at Γ (one valley, 0.20 eV lower).", "The undoped values hang on the gap, and the coefficient above all on the assumption that electrons and holes have the same relaxation time. At 600 K they hold only for a perfect crystal, since a real one's defects can outnumber so few carriers. At 300 K the gap is too wide for the sums to give them.", "The highest power factor is sought among the dopings of 10¹⁷ to 10²¹ per cm³ that give the coefficient the carriers' own sign, and leave the Fermi level within 0.5 eV of the gap. At 300 and 900 K it is still rising at one of those limits. At 300 K its coefficient is under 100 μV/K in size, so the carriers' own conduction of heat would leave a poor thermoelectric."]}, "run_times": {"this_property": ["r²SCAN single point, 2 runs (4 atoms): 4 s (108 k-points) and 5 s (500 k-points) on 4 vCPUs.", "r²SCAN single point with band energies, 2 runs (4 atoms, 256 k-points): 4 s (bands at 3 k-points) and 31 s (bands at 150 k-points) on 4 vCPUs (AMD EPYC).", "r²SCAN+SOC single point with band energies, 3 runs (4 atoms, 196 k-points): from 17 s (bands at 87 k-points) to 25 s (bands at 89 k-points) on 4 vCPUs, summing to 63 s.", "r²SCAN+SOC single point with band energies (4 atoms, 196 k-points, bands at 16 k-points): 10 s on 16 vCPUs (AMD EPYC).", "BoltzTraP2, band interpolation and Boltzmann transport (4 atoms, 12 bands, 226 irreducible k-points): 20 s on 4 vCPUs (AMD EPYC).", "BoltzTraP2, band interpolation and search for valleys (4 atoms, 12 bands, 226 irreducible k-points): 29 s on 4 vCPUs (Intel Xeon).", "Together these used 13 vCPU-minutes."]}}